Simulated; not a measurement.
{"formula": "BaGeV2O8", "space_group": "P-3", "property": "elastic stiffness", "method": {"name": "r²SCAN, from the stresses under strains of about 1% with the atoms relaxed, at 0 K", "program": "dft", "known_error": "In our tests of r²SCAN on semiconductors and insulators without moments, the bulk modulus was typically 6% from the measured one (167 crystals), and the shear modulus 4%, mostly too high (57)."}, "notes": ["The constants are the independent ones, in Voigt's notation, with x along a and y in the plane of a and b.", "The first three moduli are a polycrystal's, as Hill's means of Reuss's and Voigt's bounds, and they give the sound speeds and the Debye temperature. The hydrostatic bulk modulus is a single crystal's, in the limit of zero pressure. The minimum conductivity is Cahill's estimate of what vibrations alone would carry in the same solid fully disordered, at high temperature, and isn't the crystal's.", "An elastically stable crystal can still have unstable vibrations.", "The remaining notes are on the crystal's structure and ground state.", "In our tests on thirteen oxides of pentavalent V, the gap in r²SCAN was from 13% narrower than the measured one to 30% wider, and more often wider."], "structure": {"cell": {"a": 5.218, "c": 7.249}, "sites": [["Ba", "1a", 0, 0, 0], ["Ge", "1b", 0, 0, 0.5], ["V", "2d", "1/3", "2/3", 0.2788], ["O", "2d", "1/3", "2/3", 0.0511], ["O", "6g", 0.0682, 0.3138, 0.3438]], "relaxed_in": "r²SCAN", "starting_structure": "a calculated one from the Alexandria database"}, "values": {"bulk_modulus_GPa": 39.3, "shear_modulus_GPa": 37.4, "young_modulus_GPa": 85.1, "poisson_ratio": 0.14, "elastically_stable": true, "elastic_constants_GPa": {"C11": 81.2, "C12": -4.9, "C13": 31.0, "C33": 93.5, "C44": 43.6, "C14": 5.1, "C15": 2.7}, "density_g_per_cm3": 4.27, "hydrostatic_bulk_modulus_GPa": 37.4, "bulk_modulus_bounds_GPa": [37.4, 41.1], "shear_modulus_bounds_GPa": [35.4, 39.3], "universal_anisotropy_index": 0.65, "bulk_over_shear_modulus": 1.05, "young_moduli_along_x_y_z_GPa": [67.2, 67.2, 68.3], "linear_compressibilities_along_x_y_z_per_TPa": [12.0, 12.0, 2.74], "longitudinal_sound_speed_km_per_s": 4.57, "transverse_sound_speed_km_per_s": 2.96, "mean_sound_speed_km_per_s": 3.24, "debye_temperature_K": 398, "minimum_lattice_thermal_conductivity_W_per_m_K": 0.99}, "ground_state": {"method": "r²SCAN", "program": "dft", "energy_above_hull_meV_per_atom": 0, "magnetic_order": "none"}, "run_times": {"this_property": ["r²SCAN relaxation in a fixed cell for the elastic constants, 5 runs (12 atoms, 150 k-points): from 6 s (3 steps) to 22 s (6 steps) on 16 vCPUs (AMD EPYC), summing to 82 s."]}}